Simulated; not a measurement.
{"formula": "TiGe2", "space_group": "Fddd", "property": "dilute substitutional solute", "of": {"solute": "Se"}, "method": {"name": "r²SCAN supercell, relaxed in a fixed cell and corrected for its strain", "program": "dft", "known_error": "In pure non-magnetic metals, plain r²SCAN missed 22 measured heats of solution by 0.13 eV on average and up to 0.5, 32 changes of volume by 0.6 Å³ and up to 3.8, with transition metals' the worst, and 18 bindings with a vacancy by 0.07 eV and up to 0.2, and all three heats at saturation were 0.3 to 0.7 eV too high; no compound was checked."}, "notes": ["One atom of Se took the place of one of Ge or Ti in a supercell of 48 atoms that repeats every 10.0 Å, and the atoms were relaxed in the fixed cell. Each of two unlike sites was calculated.", "No site between the atoms was calculated. Each relaxation kept its starting symmetry, so a lower form with less would have been missed. Zero-point motion and the entropy of vibrations are left out.", "The remaining notes are on the crystal's structure and ground state.", "A real form can lie above another if it is made at high pressure or temperature. DFT can also misrank two forms, as r²SCAN puts rutile above anatase, and hcp Co above bcc."], "caution": "The crystal's structure or ground state is in some doubt; see the notes after the results.", "structure": {"origin_choice": 2, "cell": {"a": 5.031, "b": 8.618, "c": 8.755}, "sites": [["Ti", "8a", 0.125, 0.125, 0.125], ["Ge", "16f", 0.125, 0.4572, 0.125]], "relaxed_in": "r²SCAN", "starting_structure": "a calculated one from the Materials Project"}, "values": {"replaces": "Ge", "heat_of_solution_from_its_element_eV": -0.14, "chemical_potential_of_the_replaced_atom_for_that_heat_from_its_element_eV": 0.0, "heat_of_solution_at_saturation_eV": 1.25, "change_of_volume_Å3_per_solute_atom": 1.9}, "ground_state": {"method": "r²SCAN", "program": "dft", "energy_above_hull_meV_per_atom": 48, "magnetic_order": "none"}, "notes_on_the_results": {"notes": ["Its heat of solution on Ge is −0.14 eV, counted from trigonal Se (space group P3_121), so dissolving it gives off heat. That is for the growth of the host that favours the solute most, with a chemical potential, counted from the element at 0 K, of 0.00 eV for Ge, in equilibrium with solid Ti₅Ge₄ from the Materials Project. It would be 3.95 eV on Ti, in the growth that favours each. At saturation the heat on Ge is 1.25 eV, with chemical potentials, counted from the elements at 0 K, of −1.40 eV for Se and 0.00 eV for Ge, in equilibrium with elemental Ge and solid Ti₃Se₄ from the Materials Project. The higher that is, the less dissolves. The host lies 48 meV per atom above its competing phases, which set the chemical potentials. Its own atoms' are on average that much higher, and one element's may be several times that, which would shift the heats.", "Relaxing moves the nearest atoms: 5 Ti by 0.05 Å inwards on average; 5 Ge by 0.10 Å outwards on average. By the cell's stress and the host's bulk modulus, each atom of Se would swell the crystal by 1.9 Å³, or 12% of a mean atom's volume. No moment was put on the solute.", "The remaining notes are on the crystal's structure and ground state.", "Another structure of this formula, one built by analogy with a form of HfGe₂, in space group Cmcm, lies 10 meV per atom below the crystal."]}, "run_times": {"this_property": ["Choice of a supercell: 3 s on 16 vCPUs (AMD EPYC).", "r²SCAN single point, 3 runs (6 atoms, 12×12×12 k-mesh): 22 to 30 s each on 4 vCPUs (AMD EPYC), summing to 79 s.", "r²SCAN single point, 4 runs (48 atoms): from 69 s (3×3×3 k-mesh, spin-polarised) to 2.2 min (6×6×6 k-mesh) on 16 vCPUs (AMD EPYC), summing to 6.7 min.", "r²SCAN relaxation in a fixed cell, 4 runs (48 atoms, 3×3×3 k-mesh): from 31 s (4 steps) to 59 s (5 steps) on 16 vCPUs (AMD EPYC), summing to 2.9 min.", "Together these used 2.7 vCPU-hours.", "Its runs, timed or not, include those on the perfect crystal, but not any shared ones behind its elements' energies and its competing phases."]}}